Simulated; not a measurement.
{"formula": "TiWTc", "space_group": "Cmcm", "property": "plasma frequency and Fermi velocity", "method": {"name": "r²SCAN", "program": "The DFT code and BoltzTraP2 26.3.1", "known_error": "In our tests on 28 metals, its plasma frequencies missed the measured ones by 13% in the median and were mostly too high, most of all in the magnets Fe and FeSn, at 1.7 and 2.6 times the measured."}, "notes": ["BoltzTraP2 interpolated the bands from 965 irreducible k-points. The sums over the Fermi surface are at 300 K, without spin–orbit coupling. The plasma frequency is Drude's, unscreened. All electrons are taken to have one mean free path λ, which isn't calculated. Correlations that make electrons heavier are left out."], "values": {"plasma_frequency_eV": 5.6, "rms_fermi_velocity_1e5_m_per_s": 6.59, "resistivity_times_mean_free_path_1e-16_ohm_m2": 10.9, "lowest_plasma_frequency_eV": 4.12, "highest_plasma_frequency_eV": 6.51, "resistivity_times_mean_free_path_along_best_axis_1e-16_ohm_m2": 8.06, "resistivity_times_mean_free_path_along_worst_axis_1e-16_ohm_m2": 20.1}, "structure": {"cell": {"a": 3.114, "b": 13.465, "c": 4.361}, "sites": [["Ti", "4c", 0, 0.0795, 0.25], ["W", "4c", 0, 0.7552, 0.25], ["Tc", "4c", 0, 0.4145, 0.25]], "relaxed_in": "r²SCAN", "starting_structure": "a calculated one from the Open Quantum Materials Database"}, "ground_state": {"method": "r²SCAN", "program": "dft", "energy_above_hull_meV_per_atom": 0, "magnetic_order": "none"}, "notes_on_the_results": {"notes": ["The plasma frequency is 6.51 eV along c, 5.88 along a and 4.12 along b, with a root mean square of 5.60. On their own k-mesh, these sums have 0.42 states per eV and atom at the Fermi level.", "The resistivity times λ is 8.06 × 10⁻¹⁶ Ω m² along c, 9.80 along a and 20.1 along b, with a harmonic mean of 10.9."]}, "run_times": {"this_property": ["r²SCAN single point with band energies, 3 runs (6 atoms, 560 k-points): from 22 s (bands at 168 k-points) to 31 s (bands at 320 k-points) on 4 vCPUs (Intel Xeon), summing to 79 s.", "r²SCAN single point with band energies, 2 runs (6 atoms, 560 k-points): 10 s (bands at 375 k-points) and 12 s (bands at 965 k-points) on 16 vCPUs (Intel Xeon).", "BoltzTraP2, band interpolation and Boltzmann transport, 3 runs (6 atoms): from 12 s (7 bands, 168 irreducible k-points) to 21 s (9 bands, 965 irreducible k-points) on 4 vCPUs (Intel Xeon), summing to 48 s.", "Together these used 14 vCPU-minutes."]}}